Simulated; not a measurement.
{"formula": "RbEu(SO4)2", "space_group": "C2/c", "property": "dielectric response", "method": {"name": "r²SCAN finite displacements for the vibrations and the Born charges, by forces and Berry phases, and HSE06 perturbation theory for the electronic permittivity, at 0 K, in its magnetic order", "program": "dft", "known_error": "In our tests of this method on magnetic insulators in which HSE06 gave a value, most of them with a U, the electronic permittivity was typically 5% from the measured one (12 crystals, whose mean errors reached 10%), and the static one typically 7% (15, many measured at room temperature, whose mean errors reached 21%)."}, "notes": ["Perturbation theory here doesn't take r²SCAN with spin, so the electronic permittivity is HSE06's, on the same structure. In our tests HSE06's electronic permittivity was 5% below the measured one in MnO, but 20 and 51% above it in two compounds of Eu.", "The indices and the reflectance, at normal incidence, hold well below the gap and above the vibrations, and the polarisability is by Clausius and Mossotti's relation. A single permittivity is a mean over directions, and the single index and the reflectance follow from the mean electronic permittivity. The principal indices are listed lowest first, and the birefringence is their spread.", "Tensors have x along a and y in the plane of a and b, and a Born tensor is that of the atom at its site's listed position, with a row for each direction of the field. An element's sites are numbered in the structure's order.", "The listed frequencies are harmonic, at Γ and transverse, with each degenerate set given once. Stability away from Γ wasn't calculated.", "The remaining notes are on the crystal's structure and ground state.", "r²SCAN puts Eu's filled 4f levels too high, which narrows the gap of a compound of divalent Eu or closes it, and its volume can be 5% too small. It also binds trivalent Eu too weakly, by about 0.6 eV for each Eu atom beyond its usual error, in our test against measurement.", "Beside the open 4f shell of trivalent Ce, Eu or Yb, the gap in r²SCAN usually opens at the 4f levels, and was 4 to 8 times too narrow in our tests on five oxides.", "r²SCAN can choose the wrong magnetic order, or give one to a crystal that really has none."], "caution": "Some of these results are doubtful; see the notes after them.", "structure": {"cell": {"a": 13.48, "b": 5.395, "c": 9.569, "beta": 102.47}, "sites": [["Rb", "4c", 0.25, 0.25, 0], ["Eu", "4e", 0, 0.1733, 0.25], ["S", "8f", 0.0867, 0.2655, 0.612], ["O", "8f", 0.0221, 0.1959, 0.9092], ["O", "8f", 0.1061, 0.4928, 0.1848], ["O", "8f", 0.1169, 0.2792, 0.4724], ["O", "8f", 0.1443, 0.0654, 0.7017]], "relaxed_in": "r²SCAN", "starting_structure": "a calculated one from the Materials Project"}, "values": {"static_permittivity": 8.56, "electronic_permittivity": 2.61, "ionic_permittivity": 5.95, "refractive_index": 1.62, "principal_refractive_indices": [1.534, 1.651, 1.66], "birefringence": 0.126, "reflectance_below_the_gap": 0.055, "electronic_polarisability_Å3_per_formula_unit": 14.2, "static_permittivity_tensor": [[5.47, 0, -1.59], [0, 8.32, 0], [-1.59, 0, 11.9]], "electronic_permittivity_tensor": [[2.39, 0, -0.11], [0, 2.76, 0], [-0.11, 0, 2.69]], "born_charges_e": [{"site": "Rb", "mean": 1.33, "tensor": [[1.63, 0.04, 0.1], [-0.04, 1.17, 0.06], [0.06, -0.02, 1.2]]}, {"site": "Eu", "mean": 3.81, "tensor": [[2.25, 0, -0.75], [0, 4.46, 0], [0.19, 0, 4.72]]}, {"site": "S", "mean": 3.79, "tensor": [[2.77, 0.63, -0.61], [0.49, 4.31, 0.4], [-1.07, -0.56, 4.29]]}, {"site": "O1", "mean": -1.43, "tensor": [[-1.48, 0.58, 0.2], [0.43, -1.41, -0.18], [0.21, -0.55, -1.4]]}, {"site": "O2", "mean": -1.72, "tensor": [[-0.92, 0.06, 0.11], [-0.24, -2.88, 0.92], [0.22, 0.51, -1.36]]}, {"site": "O3", "mean": -1.74, "tensor": [[-1.04, -0.13, 0.65], [-0.14, -1.13, -0.24], [0.36, -0.05, -3.03]]}, {"site": "O4", "mean": -1.47, "tensor": [[-1.27, -0.08, -0.02], [-0.02, -1.69, 0.42], [0.15, 0.69, -1.46]]}], "infrared_active_frequencies_cm-1": [57, 63, 75, 77, 79, 92, 98, 119, 130, 150, 165, 172, 179, 192, 205, 207, 218, 231, 434, 441, 473, 492, 579, 580, 587, 602, 634, 642, 982, 982, 1071, 1074, 1091, 1112, 1114, 1179], "permittivity_that_each_adds": [0.15, 0.13, 0.12, 0.16, 0.02, 0.55, 0.62, 0.19, 1.44, 0.04, 0.13, 0.56, 0.19, 0.02, 0.3, 0.4, 0.0, 0.13, 0.02, 0.02, 0.03, 0.0, 0.01, 0.09, 0.04, 0.01, 0.05, 0.03, 0.0, 0.0, 0.09, 0.05, 0.17, 0.14, 0.03, 0.0], "other_optical_frequencies_cm-1": [58, 80, 85, 144, 145, 159, 170, 171, 185, 189, 196, 198, 206, 221, 224, 434, 438, 461, 469, 591, 597, 609, 609, 634, 650, 981, 985, 1076, 1079, 1094, 1101, 1113, 1129], "highest_polar_longitudinal_frequency_cm-1": 1230}, "ground_state": {"method": "r²SCAN", "program": "dft", "energy_above_hull_meV_per_atom": 0, "magnetic_order": "ferromagnetic", "kind_of_order_is_decided_in_this_method": false}, "notes_on_the_results": {"notes": ["Of the 5.95 that the ions add to the mean permittivity, 1.44 comes from the vibration at 130 cm⁻¹ (kinetic energy 47% O, 32% Eu and 19% S), 0.62 from that at 98 cm⁻¹ (69% O, 18% Eu and 12% S) and 0.56 from that at 172 cm⁻¹ (66% O and 27% Eu). The lowest vibration that adds 0.1 or more is at 57 cm⁻¹ (93% Rb), and adds 0.15. The polar vibrations' mean frequency, weighted by what each adds and taken over inverse squares, is 120 cm⁻¹.", "The lowest optical vibration's kinetic energy is 93% Rb, and the highest one's 55% O and 45% S.", "Where the gap without exact exchange is narrow or closed, as it is here, HSE06's electronic permittivity can be far off.", "The structure's symmetry forbids piezoelectricity.", "For comparison, the crystal was relaxed again and calculated wholly in PBEsol, with a U of 8.8 eV on Eu. Its volume there is 0.4% smaller. Its gap on the k-mesh is then 2.33 eV. That gives a mean electronic permittivity of 2.79 and a static one of 8.67, with the lowest vibration at 51 cm⁻¹. That relaxation, and any run in PBEsol with phonons or Berry phases, count in this record's times, but not in its values.", "The remaining notes are on the crystal's structure and ground state.", "Learned potentials relaxed some other structures of this formula and put them higher, and DFT didn't calculate them, so one may still be lower.", "Its Eu has a moment of about 6 μB, which marks it as trivalent, or nearly so. The real trivalent ion has no moment in its ground state, since its orbital moment, which is left out here, cancels its spin. r²SCAN also puts its one empty majority-spin 4f level at or just above the Fermi level, which closes any real gap or makes it far too narrow.", "The magnetic order is undecided, since the lowest states are too close to rank with confidence."]}, "run_times": {"this_property": ["r²SCAN finite-difference Γ-point phonons with their ground state (24 atoms, 120 k-points, spin-polarised): 48 min on 16 vCPUs (Intel Xeon).", "r²SCAN single point with Berry-phase polarisation, 37 runs (24 atoms, 196 k-points, spin-polarised): 42 s to 4.2 min each on 16 vCPUs, summing to 87 min.", "HSE06 single point (24 atoms, 30 k-points, spin-polarised): 90 s on 16 vCPUs (Intel Xeon).", "HSE06 DFPT permittivity and Born charges with their ground state (24 atoms, 30 k-points, further k-points of its own for the field's response, spin-polarised): 11 min on 32 vCPUs (Intel Xeon).", "PBEsol+U single point, 4 runs (24 atoms, spin-polarised): from 12 s (16 k-points, light settings) to 26 s (30 k-points) on 4 vCPUs (AMD EPYC), summing to 76 s.", "PBEsol+U single point (24 atoms, 120 k-points, spin-polarised): 29 s on 16 vCPUs (AMD EPYC).", "PBEsol+U search for the lowest filling of the orbitals, 2 runs (24 atoms, 9 k-points, spin-polarised, light settings): 18 to 68 s each on 4 vCPUs (AMD EPYC).", "PBEsol+U relaxation (24 atoms, 30 k-points, spin-polarised, 6 steps): 18 s on 16 vCPUs (AMD EPYC).", "PBEsol+U single point with band energies, 2 runs (24 atoms, 120 k-points, spin-polarised): 28 s (bands at 78 k-points) and 33 s (bands at 27 k-points) on 16 vCPUs (AMD EPYC).", "PBEsol+U DFPT Γ-point phonons, permittivity and Born charges with their ground state (24 atoms, 50 k-points, 72-point k-mesh for the field's response in a reduced basis, spin-polarised): 31 min on 16 vCPUs (AMD EPYC).", "Together these used 51 vCPU-hours."]}}